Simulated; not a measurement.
{"formula": "Ba2TbOsO6", "space_group": "Fm-3m", "property": "magnetic ground state among collinear orders", "method": {"name": "r²SCAN", "program": "our DFT code", "known_error": "On insulators without a U in our tests, it told rightly whether a magnet has a net moment or is an antiferromagnet in 124 of 135, missed measured ordered moments by 0.4 μB on average, and gave an order to 9 of 22 that really have none. Its competing phases and elements may have used any of our builds. Put on one zero, their energies agreed within 0.13 meV per atom in nine of ten, but about one magnetic run in fifty ended in another state."}, "notes": ["The moments are spins alone, and a site's is that within a sphere whose radius is about 0.4 of its atom's shortest bond. That holds only a third to three quarters of a 4d or 5d ion's spin.", "The values with spin–orbit coupling rest on a further run, with no atom moved and the spins started along c. All the others leave it out. That run, and the one without it on the same k-points, are VASP's in r²SCAN, since our DFT code can't add it with our PAW files that hold 4f electrons in the core. VASP's hold them there too.", "Tb is calculated as trivalent, with its 4f electrons held in the core, so their moment and levels are left out. Its PAW file is pslibrary's, regenerated with an added f projector that was set by agreement with VASP.", "Tb's filled 4f level can really lie above the anions' bands, and narrow the gap greatly.", "The ground state's values with spin–orbit coupling are our DFT code's without it, plus the changes that VASP finds in r²SCAN, since our DFT code can't add it with our PAW files that hold 4f electrons in the core.", "The magnetic orders were compared without spin–orbit coupling, which is strong on Os, and can change which is lowest."], "caution": "Some of these results are doubtful; see the notes after them.", "values": {"magnetic_order_without_4f_moments": "antiferromagnetic", "kind_of_order_is_decided_in_this_method": true, "net_moment_without_4f_moments_μB_per_formula_unit": 0.0, "site_moments_without_4f_moments_μB": {"Os": [1.34, -1.34], "O": [0.1, -0.1]}, "with_spin_orbit": {"sizes_of_spin_moments_without_4f_moments_μB": {"Os": 1.3}}, "without_it_on_the_same_k_points": {"sizes_of_spin_moments_without_4f_moments_μB": {"Os": 1.35}}, "list_of_orders": [{"order": "the ground state's order (spins opposed in 2/3 of the Os–Os pairs at 5.94 Å)", "energy_meV_per_magnetic_atom": -70}, {"order": "spins opposed in half of the Os–Os pairs at 5.94 Å", "energy_meV_per_magnetic_atom": -56}, {"order": "parallel spins", "energy_meV_per_magnetic_atom": 0}, {"order": "no moments", "energy_meV_per_magnetic_atom": 755}]}, "structure": {"cell": {"a": 8.395}, "sites": [["Ba", "8c", 0.25, 0.25, 0.25], ["Tb", "4a", 0, 0, 0], ["Os", "4b", 0.5, 0.5, 0.5], ["O", "24e", 0.266, 0, 0]], "relaxed_in": "r²SCAN", "starting_structure": "a calculated one from the Open Quantum Materials Database"}, "ground_state": {"method": "r²SCAN", "program": "our DFT code", "energy_above_hull_meV_per_atom": 0}, "notes_on_the_results": {"notes": ["By their coarse meshes of k-points, the list's energies can be several meV off.", "Spins are opposed in 2/3 of the Os–Os pairs at 5.94 Å and in none at 8.40 Å. The spins form alternating (100) layers, 4.2 Å apart.", "This is the lowest state found from four collinear starts. The list's distances and energies, per Os, are from rougher runs with fewer k-points, on the structure relaxed from parallel spins. With the two compared states relaxed and with the full k-points, this state lies 70 meV per Os below parallel spins. In the list, the state at +755 is a metal.", "Without a U, the gap in r²SCAN of a compound with moments on an open d shell can be several times too narrow."]}}